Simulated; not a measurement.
{"formula": "CaGeS2", "space_group": "Pmc2_1", "property": "electric field gradients and quadrupole couplings", "method": {"name": "r²SCAN", "program": "dft", "known_error": "In our tests on 74 crystals, 83 quadrupole couplings of various elements lay typically 10% from the measured ones, and within 25% four times in five, though small ones can be far off."}, "notes": ["The gradients are for atoms at rest. Vzz is the tensor's principal value of largest size. A coupling is the size of eQVzz/h, for the isotope's tabulated quadrupole moment Q (Stone, IAEA, INDC(NDS)-0833, 2021). A site's number counts its element's sites in the structure's order."], "values": {"sites": {"Ca": {"Vzz_1e21_V_per_m2": 1.83, "asymmetry": 0.5, "isotope": "43Ca", "quadrupole_coupling_size_MHz": 1.81, "highest_NQR_line_MHz": 0.377}, "Ge": {"Vzz_1e21_V_per_m2": -13.1, "asymmetry": 0.06, "isotope": "73Ge", "quadrupole_coupling_size_MHz": 62.2, "highest_NQR_line_MHz": 10.4}, "S1": {"Vzz_1e21_V_per_m2": -10.1, "asymmetry": 0.56, "Vzz_axis": "along c", "isotope": "33S", "quadrupole_coupling_size_MHz": 16.9, "highest_NQR_line_MHz": 8.88}, "S2": {"Vzz_1e21_V_per_m2": 10.2, "asymmetry": 0.16, "Vzz_axis": "towards a neighbouring Ge", "isotope": "33S", "quadrupole_coupling_size_MHz": 17.1, "highest_NQR_line_MHz": 8.57}}}, "structure": {"cell": {"a": 3.929, "b": 3.971, "c": 10.846}, "sites": [["Ca", "2a", 0, 0.1901, 0], ["Ge", "2b", 0.5, 0.3786, 0.2346], ["S", "2a", 0, 0.2402, 0.7252], ["S", "2b", 0.5, 0.3097, 0.4454]], "relaxed_in": "r²SCAN", "starting_structure": "a calculated one from the Open Quantum Materials Database"}, "ground_state": {"method": "r²SCAN", "program": "dft", "energy_above_hull_meV_per_atom": 87, "magnetic_order": "none"}, "notes_on_the_results": {"notes": ["By Löwdin's projections, S1's p orbital along the axis of Vzz holds 1.74 electrons, and the two across it 1.44 each on average; S2's p orbital along the axis of Vzz holds 1.37 electrons, and the two across it 1.70 each on average. These counts move charge from anions to cations, so they compare only between sites with like neighbours, and to about 0.03 electron. In our tests such counts followed large changes of a gradient, but not always those of about 10%.", "The remaining notes are on the crystal's structure and ground state.", "At its size, the gap in r²SCAN is typically 20 to 40% too narrow, by our tests, and can be under half the real one."]}, "run_times": {"this_property": ["r²SCAN single point with electric field gradients (8 atoms, 240 k-points): 11 s on 4 vCPUs (AMD EPYC).", "r²SCAN single point (8 atoms, 240 k-points): 13 s on 4 vCPUs (AMD EPYC).", "Together these used 96 vCPU-seconds."]}}